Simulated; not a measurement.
{"formula": "TiMo", "space_group": "Pmmn", "property": "relaxed structure and formation energy", "method": {"name": "r²SCAN", "program": "dft", "known_error": "On alloys and other crystals with few anions or none in our tests, it missed measured formation enthalpies by 0.05 eV per atom and volumes by 1.5% on average. Its competing phases and elements may have used any of our builds. Put on one zero, their energies agreed within 0.13 meV per atom in nine of ten, but about one magnetic run in fifty ended in another state."}, "notes": ["A learned potential took the relaxation's first steps, and DFT finished it. No distortion of lower symmetry was looked for, except any that an order of spins or orbitals brings, so the crystal may be unstable against one.", "The hull is built from a list of measured and predicted phases of these elements, in the same method. Most of those were relaxed by a learned potential and then loosely by DFT, which in a few left the potential's cell as it was.", "In our tests the cohesive energies of 22 transition metals missed by 0.4 eV per atom on average, and a compound carries its elements' errors in proportion.", "The states at the Fermi level are averaged over about 0.1 eV.", "A label such as Ti1 counts that element's sites, in the structure's order.", "The formation energy is relative to ω-Ti (lower in r²SCAN than its usual form) and bcc Mo."], "structure": {"origin_choice": 2, "cell": {"a": 3.162, "b": 4.467, "c": 9.115}, "sites": [["Ti", "2a", 0.25, 0.25, 0.026], ["Ti", "2b", 0.25, 0.75, 0.2527], ["Mo", "2a", 0.25, 0.25, 0.4931], ["Mo", "2b", 0.25, 0.75, 0.741]], "relaxed_in": "r²SCAN", "before_relaxation": {"source": "a calculated one from the Open Quantum Materials Database", "space_group": "Pmmn", "origin_choice": 2, "cell": {"a": 3.165, "b": 4.467, "c": 9.114}, "sites": [["Ti", "2a", 0.25, 0.25, 0.0224], ["Ti", "2b", 0.25, 0.75, 0.2517], ["Mo", "2a", 0.25, 0.25, 0.4939], ["Mo", "2b", 0.25, 0.75, 0.7438]]}}, "values": {"formation_energy_eV_per_atom": -0.088, "energy_above_hull_meV_per_atom": 30, "cohesive_energy_eV_per_atom": 5.25, "band_gap_eV": 0.0, "states_at_fermi_level_per_eV_per_atom": 0.94, "unenhanced_sommerfeld_coefficient_mJ_per_K2_per_mol_of_atoms": 2.21, "density_g_per_cm3": 7.42, "volume_Å3_per_atom": 16.09, "magnetic_order": "none", "dimensions_of_bonding": 3, "is_polar": false, "nearest_neighbours_Å": {"Ti–Mo": 2.65, "Mo–Mo": 2.66}, "neighbours": {"Ti1": "4 Mo (2 at 2.65 and 2 at 3.43 Å) and 10 Ti at 2.78 to 3.16 Å", "Ti2": "8 Mo (4 at 2.74, 2 at 2.80 and 2 at 3.13 Å) and 6 Ti (2 at 2.99, 2 at 3.04 and 2 at 3.16 Å)", "Mo1": "10 Mo (6 at 2.66 to 2.74 and 4 at 3.16 to 3.18 Å) and 4 Ti (2 at 2.80 and 2 at 3.13 Å)", "Mo2": "8 Ti (2 at 2.65, 4 at 2.74 and 2 at 3.43 Å) and 6 Mo (2 at 2.66, 2 at 3.16 and 2 at 3.18 Å)"}, "lowest_mixture_of_other_formulas": [{"formula": "Ti3Mo2", "space_group": "R-3m", "share_of_atoms": 0.625, "formation_energy_eV_per_atom": -0.101, "structure_is_by_analogy": true}, {"formula": "TiMo2", "space_group": "I4/mmm", "share_of_atoms": 0.375, "formation_energy_eV_per_atom": -0.147, "structure_is_from": "OQMD"}], "energy_above_that_mixture_meV_per_atom": 30}, "notes_on_the_results": {"notes": ["Another structure of this formula, one from Alexandria in space group Imma, lies 23 meV per atom below the crystal. That structure has a formation energy of −0.111 eV per atom and 16.0 Å³ per atom, and is listed with 4 atoms in its primitive cell. On its own mesh of k-points, that structure's gap is zero in r²SCAN.", "No lower state came from starting with parallel or opposed spins."]}, "run_times": {"relaxation_and_ground_state": ["The learned potential PET-MAD, first guess at the structure, which DFT may not use (8 atoms): 15 s on 4 vCPUs (AMD EPYC).", "r²SCAN single point, 9 runs (8 atoms): from 9 s (288 k-points, light settings) to 33 s (672 k-points) on 4 vCPUs (Intel Xeon), summing to 3.1 min.", "r²SCAN single point, 4 runs (16 atoms, spin-polarised, light settings): from 22 s to 34 s (both of those: 120 k-points) on 16 vCPUs (Intel Xeon), summing to 1.8 min.", "r²SCAN relaxation, 2 runs (8 atoms): 12 s (288 k-points, 7 steps) and 23 s (672 k-points, 4 steps) on 16 vCPUs (Intel Xeon).", "r²SCAN single point with band energies (8 atoms, 324 k-points, bands at 308 k-points): 14 s on 16 vCPUs (Intel Xeon).", "Together these used 55 vCPU-minutes."]}}